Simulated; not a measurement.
{"formula": "UNiGe", "space_group": "Pnma", "property": "Bader charges", "method": {"name": "r²SCAN, with Bader's analysis of the density", "program": "our DFT code", "known_error": "In our tests on over 100 crystals, our DFT code's and VASP's mean charges of an element differed by 0.01 e in the median, and by about 0.3 e at most, in perchlorates, where our DFT code's match a calculation with all the electrons."}, "notes": ["A Bader charge is not an oxidation state: in a salt it's usually smaller, and in an alloy it also counts how the atoms share the space.", "Our own script averages the atoms' charges, and gives any maximum of the density on a bond between two like atoms of a non-metal or metalloid to those atoms.", "Electrons between the atoms, as in an electride, count as an atom's unless the density has a maximum there.", "The values leave out spin–orbit coupling.", "The remaining notes are on the crystal's structure and ground state.", "A partly filled 5f shell has several states in r²SCAN, and a calculation can end in one that is up to 0.1 eV per atom above the lowest, with another gap and another ranking of the magnetic orders. In our tests, r²SCAN's volumes for metals with moments on uranium ran from 4% too small to 7% too large.", "DFT can miss strong correlation in the 5f bands of uranium, so the real states at the Fermi level may be quite different.", "r²SCAN can give a metal moments that are too large, or that the real one lacks, and can choose the wrong order."], "caution": "The crystal's structure or ground state is in some doubt; see the notes after the results.", "values": {"mean_charges_e": {"U": 1.38, "Ni": -0.57, "Ge": -0.82}, "mean_basin_volumes_Å3": {"U": 20.6, "Ni": 14.5, "Ge": 18.6}}, "structure": {"cell": {"a": 7.085, "b": 4.296, "c": 7.061}, "sites": [["U", "4c", 0.0166, 0.25, 0.2101], ["Ni", "4c", 0.3011, 0.25, 0.9231], ["Ge", "4c", 0.1987, 0.25, 0.5925]], "relaxed_in": "r²SCAN", "starting_structure": "a calculated one from the Materials Project"}, "ground_state": {"method": "r²SCAN", "program": "our DFT code", "energy_above_hull_meV_per_atom": 0, "magnetic_order": "antiferromagnetic"}, "notes_on_the_results": {"notes": ["The remaining notes are on the crystal's structure and ground state.", "The ground state's moments on uranium are the spins alone, without the orbital moments that spin–orbit coupling brings. The real moments on uranium, and their order, may be quite different, and in many such metals they vanish.", "Against the structure on which the magnetic orders were first compared, the lowest one's relaxation strains the crystal by up to 1.2% and shifts atoms by up to 0.12 Å."]}, "run_times": {"this_property": ["Our DFT code, r²SCAN single point with Bader charges (24 atoms, 200 k-points, spin-polarised): 6.5 min on 16 vCPUs (AMD EPYC)."]}}